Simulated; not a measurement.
{"formula": "SrCa3S4", "space_group": "Cmmm", "property": "elastic stiffness", "method": {"name": "r²SCAN, from the stresses under strains of about 1% with the atoms relaxed, at 0 K", "program": "dft", "known_error": "In our tests of r²SCAN on semiconductors and insulators without moments, the bulk modulus was typically 6% from the measured one (167 crystals), and the shear modulus 4%, mostly too high (57)."}, "notes": ["The constants are the independent ones, in Voigt's notation, with x along a and y in the plane of a and b.", "The first three moduli are a polycrystal's, as Hill's means of Reuss's and Voigt's bounds, and they give the sound speeds and the Debye temperature. The hydrostatic bulk modulus is a single crystal's, in the limit of zero pressure. The minimum conductivity is Cahill's estimate of what vibrations alone would carry in the same solid fully disordered, at high temperature, and isn't the crystal's.", "An elastically stable crystal can still have unstable vibrations.", "The remaining notes are on the crystal's structure and ground state.", "The gap in r²SCAN is typically 20 to 30% too narrow, by our tests."], "values": {"bulk_modulus_GPa": 58.8, "shear_modulus_GPa": 40.6, "young_modulus_GPa": 99.0, "poisson_ratio": 0.22, "elastically_stable": true, "elastic_constants_GPa": {"C11": 111, "C12": 22.7, "C13": 43.4, "C22": 131, "C23": 23.0, "C33": 110, "C44": 33.3, "C55": 54.0, "C66": 33.6}, "density_g_per_cm3": 2.88, "hydrostatic_bulk_modulus_GPa": 58.8, "bulk_modulus_bounds_GPa": [58.8, 58.8], "shear_modulus_bounds_GPa": [39.5, 41.7], "universal_anisotropy_index": 0.28, "bulk_over_shear_modulus": 1.45, "young_moduli_along_x_y_z_GPa": [92.2, 124, 91.2], "linear_compressibilities_along_x_y_z_per_TPa": [5.63, 5.67, 5.69], "longitudinal_sound_speed_km_per_s": 6.26, "transverse_sound_speed_km_per_s": 3.75, "mean_sound_speed_km_per_s": 4.15, "debye_temperature_K": 427, "minimum_lattice_thermal_conductivity_W_per_m_K": 0.91}, "structure": {"cell": {"a": 8.187, "b": 11.575, "c": 4.09}, "sites": [["Sr", "2a", 0, 0, 0], ["Ca", "2b", 0.5, 0, 0], ["Ca", "4f", 0.25, 0.25, 0.5], ["S", "4h", 0.259, 0, 0.5], ["S", "4i", 0, 0.2545, 0]], "relaxed_in": "r²SCAN", "starting_structure": "a calculated one from the Alexandria database"}, "ground_state": {"method": "r²SCAN", "program": "dft", "energy_above_hull_meV_per_atom": 15, "magnetic_order": "none"}, "run_times": {"this_property": ["r²SCAN relaxation in a fixed cell for the elastic constants, 6 runs (8 atoms, 96 k-points): from 6 s to 9 s (both of those: 3 steps) on 16 vCPUs (AMD EPYC), summing to 45 s."]}}